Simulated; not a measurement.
{"formula": "ErWC2", "space_group": "Pnma", "property": "Seebeck coefficient against doping and temperature", "of": {"carriers": "electrons"}, "method": {"name": "Boltzmann equation at a constant relaxation time, on r²SCAN's bands with spin–orbit coupling", "program": "VASP 6.6.1 and BoltzTraP2 26.3.1", "known_error": "In our tests on six undoped semimetals at 300 K, it had the wrong sign in four, and missed the measured coefficients by 9 to 177 μV/K. In later tests with our DFT code on ScAs and WSi₂, whose bands overlap by over 1 eV, it had the right signs, and missed their small coefficients by up to 7 μV/K. Our only test on a doped crystal whose bands overlap by over 0.1 eV in r²SCAN was Cu₃SbSe₄, which is really a semiconductor, and there it missed measured coefficients by up to 340 μV/K."}, "notes": ["The bands are VASP's, with its own PAW files, since our DFT code can't give spin–orbit coupling with the PAW files that we made to hold 4f in the core. So their gap without the coupling can differ from the ground state's.", "Each mass is that of one parabolic band with as many electrons and the same conductivity or Seebeck coefficient. Those are of the electrons alone, and count the undoped crystal's own among them.", "The values without an axis are for grains of all orientations side by side.", "While one sign of carrier conducts, the coefficient depends on how the relaxation time changes with energy, and not on its length. The second set of values has scattering in proportion to the density of states, which in doped crystals missed measurements by more, nearly always falling short, and sometimes had the wrong sign. Among undoped semimetals it had the measured sign in CoSi, NbP, NbAs, TaAs and ScAs, but on r²SCAN's bands not in Fe₂VAl.", "Doping only moves the Fermi level in the static crystal's bands, which is crude at 10²¹ per cm³. Phonon drag and polarons are left out, and whether the crystal can be so doped or so heated isn't calculated.", "The remaining notes are on the crystal's structure and ground state.", "Er is calculated as trivalent, with its 4f electrons held in the core, so their moment and levels are left out. Its PAW file is pslibrary's, regenerated with an added f projector that was set by agreement with VASP.", "The ground state's values with spin–orbit coupling are our DFT code's without it, plus the changes that VASP finds in r²SCAN, since our DFT code can't add it with our PAW files that hold 4f electrons in the core."], "caution": "Some of these results are doubtful; see the notes after them.", "values": {"net_doping_per_cm3": [1e+18, 1e+19, 1e+20, 1e+21], "seebeck_coefficient_microvolt_per_K": {"300 K": [-2, -2, -2, 0], "600 K": [-3, -3, -3, -1], "900 K": [-5, -5, -5, -4]}, "seebeck_coefficient_with_scattering_by_density_of_states_microvolt_per_K": {"300 K": [9, 9, 9, 15], "600 K": [13, 13, 13, 16], "900 K": [11, 11, 11, 12]}, "seebeck_coefficient_by_axis_microvolt_per_K": {"a": {"300 K": [3, 3, 3, 9], "600 K": [8, 8, 8, 14], "900 K": [12, 12, 12, 15]}, "b": {"300 K": [2, 2, 2, 3], "600 K": [7, 7, 7, 7], "900 K": [8, 8, 8, 8]}, "c": {"300 K": [-12, -12, -12, -9], "600 K": [-24, -24, -24, -21], "900 K": [-37, -37, -36, -33]}}, "conductivity_over_relaxation_time_1e18_per_ohm_m_s": {"300 K": [200, 200, 200, 200], "600 K": [200, 200, 200, 200], "900 K": [200, 200, 200, 200]}, "conductivity_over_relaxation_time_by_axis_1e18_per_ohm_m_s": {"a": {"300 K": [120, 120, 120, 110], "600 K": [110, 110, 110, 110], "900 K": [110, 110, 110, 110]}, "b": {"300 K": [290, 290, 290, 290], "600 K": [290, 290, 290, 290], "900 K": [290, 290, 290, 290]}, "c": {"300 K": [190, 190, 190, 210], "600 K": [190, 190, 190, 200], "900 K": [180, 190, 190, 200]}}, "undoped_seebeck_coefficient_microvolt_per_K": {"300 K": -2, "600 K": -3, "900 K": -5}, "undoped_seebeck_coefficient_with_scattering_by_density_of_states_microvolt_per_K": {"300 K": 9, "600 K": 13, "900 K": 11}, "undoped_seebeck_coefficient_by_axis_microvolt_per_K": {"a": {"300 K": 3, "600 K": 8, "900 K": 12}, "b": {"300 K": 2, "600 K": 7, "900 K": 8}, "c": {"300 K": -12, "600 K": -24, "900 K": -37}}, "undoped_conductivity_over_relaxation_time_1e18_per_ohm_m_s": {"300 K": 200, "600 K": 200, "900 K": 200}, "undoped_conductivity_over_relaxation_time_by_axis_1e18_per_ohm_m_s": {"a": {"300 K": 120, "600 K": 110, "900 K": 110}, "b": {"300 K": 290, "600 K": 290, "900 K": 290}, "c": {"300 K": 190, "600 K": 190, "900 K": 180}}, "undoped_carriers_of_each_sign_per_cm3": {"300 K": 2e+21, "600 K": 2.1e+21, "900 K": 2.3e+21}, "fermi_level_above_the_conduction_band_bottom_eV": {"300 K": [0.32, 0.32, 0.32, 0.36], "600 K": [0.31, 0.31, 0.32, 0.36], "900 K": [0.31, 0.31, 0.31, 0.35]}, "conductivity_mass_in_electron_masses": {"300 K": [0.58, 0.58, 0.59, 0.66], "600 K": [0.63, 0.64, 0.64, 0.71], "900 K": [0.7, 0.71, 0.71, 0.77]}, "seebeck_mass_in_electron_masses": {"300 K": [1.4, 1.4, 1.4, 1.2], "600 K": [1.4, 1.4, 1.4, 1.4], "900 K": [1.5, 1.5, 1.5, 1.5]}, "highest_power_factor_over_relaxation_time_1e10_W_per_m_K2_s": {"300 K": 0.094, "600 K": 0.17, "900 K": 0.54}, "doping_at_that_power_factor_per_cm3": {"300 K": 1e+17, "600 K": 1e+17, "900 K": 1e+17}, "seebeck_coefficient_at_that_power_factor_microvolt_per_K": {"300 K": -2, "600 K": -3, "900 K": -5}, "overlap_of_these_bands_eV": 0.72}, "structure": {"cell": {"a": 5.68, "b": 3.338, "c": 10.725}, "sites": [["Er", "4c", 0.0866, 0.25, 0.1372], ["W", "4c", 0.4011, 0.25, 0.8891], ["C", "4c", 0.1586, 0.25, 0.7529], ["C", "4c", 0.2259, 0.25, 0.4848]], "relaxed_in": "r²SCAN", "starting_structure": "a calculated one from the Materials Project"}, "ground_state": {"method": "r²SCAN", "program": "our DFT code", "energy_above_hull_meV_per_atom": 0, "magnetic_order_without_4f_moments": "none"}, "notes_on_the_results": {"notes": ["The undoped crystal's own electrons and holes change the coefficient by 10 μV/K or more up to 10²¹ per cm³ at 300 K, up to 10²¹ at 600 K and up to 10²¹ at 900 K, and the second set's often at heavier doping and lower temperature too. Those values hang on the overlap, and on giving electrons and holes the same relaxation time. r²SCAN can close a real gap.", "The bands have an overlap of 0.72 eV, against an overlap of 0.73 eV without spin–orbit coupling. A narrow gap or an overlap can change much with the method, and these results with it. The 4f electrons of Er are held in the core. That leaves out their moments, which would scatter the carriers, and their levels, which may lie in the gap and trap them.", "Within 0.3 eV of their bottom, the conduction bands have minima at a point near k = (0, 0.29, 0.22) (4 valleys) and at a point near k = (0.29, 0.2, 0) (4 valleys, 0.23 eV higher). Here k is in the reciprocal axes of the conventional cell. Valleys with a barrier of under 15 meV between them count as one.", "BoltzTraP2 interpolated the bands from 804 k-points that symmetry leaves distinct, and misses further points in and around the overlap by about 8 meV.", "If the real crystal has a gap, even HSE06 may leave it too narrow or closed, since the structure was relaxed without one, which can move the bonds that set it.", "The undoped values hang on the overlap, and the coefficient above all on the assumption that electrons and holes have the same relaxation time. At 300, 600 and 900 K the two sets disagree even in its sign, so the bands alone don't settle it.", "The highest power factor is sought among the dopings of 10¹⁷ to 10²¹ per cm³ that give the coefficient the carriers' own sign, and leave the Fermi level within 0.5 eV of the overlap. At 300, 600 and 900 K it is still rising at one of those limits. At 300, 600 and 900 K its coefficient is under 100 μV/K in size, so the carriers' own conduction of heat would leave a poor thermoelectric."]}, "run_times": {"this_property": ["VASP, r²SCAN single point (16 atoms, 24 k-points, light settings): 99 s on 4 vCPUs (Intel Xeon).", "VASP, r²SCAN single point (16 atoms, 240 k-points): 3.1 min on 16 vCPUs (AMD EPYC).", "VASP, r²SCAN single point with band energies (16 atoms, 240 k-points, bands at 129 k-points): 6.5 min on 16 vCPUs (Intel Xeon).", "VASP, r²SCAN+SOC single point with band energies, 4 runs (16 atoms, 270 k-points): from 23 min (bands at 48 k-points) to 67 min (bands at 279 k-points) on 32 vCPUs (AMD EPYC), summing to 3.4 h.", "BoltzTraP2, band interpolation and Boltzmann transport (16 atoms, 26 bands, 804 irreducible k-points): 36 s on 4 vCPUs (AMD EPYC).", "BoltzTraP2, band interpolation and search for valleys (16 atoms, 26 bands, 804 irreducible k-points): 24 s on 4 vCPUs (AMD EPYC).", "Together these used 110 vCPU-hours."]}}